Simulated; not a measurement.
{"formula": "NaLiReCl6", "space_group": "P-31c", "property": "magnetic ordering temperature, exchange couplings and magnons", "method": {"name": "r²SCAN fit to collinear orders' energies, with a classical Monte Carlo", "program": "The DFT code and UppASD 6.0.2", "known_error": "On insulators in our tests, it came within a quarter of the measured ordering temperature for 8 of 17, and was mostly too high."}, "notes": ["These values belong to the calculated collinear order, which may well not be the real one, and another order would have others.", "The couplings are from the energies of collinear orders, with the relaxed crystal held. 9 runs were made, in cells of up to 36 atoms. The k-meshes have 12 to 32 points.", "The model leaves out anisotropy, which can hold a collinear order against a small gain.", "The Curie–Weiss temperature is much rougher than an ordering temperature, and can have the wrong sign where couplings compete.", "A coupling's neighbours are the number of such pairs that an atom of its first site has, on average.", "With the same couplings, quantum spins S would have mean-field and Curie–Weiss temperatures (S + 1)/S times as large as these classical ones.", "The values leave out spin–orbit coupling.", "The remaining notes are on the crystal's structure and ground state.", "With spin–orbit coupling a gap in r²SCAN is usually too narrow, so it needn't be nearer the real one than the gap without.", "The magnetic orders were compared without spin–orbit coupling, which is strong on Re, and can change which is lowest.", "r²SCAN can choose the wrong magnetic order, or give one to a crystal that really has none."], "caution": "Some of these results are doubtful; see the notes after them.", "structure": {"cell": {"a": 6.351, "c": 12.081}, "sites": [["Na", "2b", 0, 0, 0], ["Li", "2c", "1/3", "2/3", 0.25], ["Re", "2d", "2/3", "1/3", 0.25], ["Cl", "12i", 0.0211, 0.3698, 0.6371]], "relaxed_in": "r²SCAN", "starting_structure": "a calculated one from the Alexandria database"}, "values": {"neel_temperature_K": null, "mean_field_temperature_K": null, "curie_weiss_temperature_K": -34, "model_keeps_the_order": false, "magnon_bandwidth_meV": null, "mean_spins_with_what_they_induce_μB": {"Re": 3.0}, "chief_couplings": [{"pair": "Re–Re", "distance_Å": 6.35, "neighbours": 6, "spins": "67% opposed", "J_meV": -0.98}, {"pair": "Re–Re", "distance_Å": 7.07, "neighbours": 6, "spins": "67% opposed", "J_meV": -0.48}]}, "ground_state": {"method": "r²SCAN", "program": "dft", "energy_above_hull_meV_per_atom": 0, "magnetic_order": "antiferromagnetic"}, "notes_on_the_results": {"notes": ["They are fitted to E = −Σ J e·e over pairs of unit vectors, so a positive J favours parallel spins. There are 2 couplings, out to 7.1 Å, which take in those of longer bonds. The fit misses the energies by 0.01 meV per spin, where those energies span 5.8 meV per spin.", "All of one atom's couplings add up to: Re +2.92 meV. In such a sum each counts as positive where it favours this order. In the model, parallel spins lie 5.8 meV per spin above this order, with the structure held.", "Cooled in UppASD, the model ends in a spiral or canted state, 0.12 meV per spin below this order. That gain is 7.8% of the cooled state's energy. In that state the Re–Re pairs at 6.35 Å that are parallel in this order have a mean cosine of −0.87, and the Re–Re pairs at 6.35 Å that are opposed in this order have a mean cosine of −0.26.", "In a classical Monte Carlo (UppASD) the cooled state orders at 4.0 K, against 12 K in mean field. Since that state isn't the collinear order that was calculated, neither of its temperatures is given as a value. In one direction the order has next to no stiffness, so the Monte Carlo's figure depends much on the shape of the sample that was simulated, and isn't given as a value.", "The remaining notes are on the crystal's structure and ground state.", "The ground state's band edges weren't searched for again with spin–orbit coupling, so its gap with that may be too wide.", "Without a U, the gap in r²SCAN of a compound with moments on an open d shell can be several times too narrow."]}, "run_times": {"this_property": ["r²SCAN single point, 7 runs (36 atoms, spin-polarised): from 7 s to 19 s (both of those: 12 k-points) on 16 vCPUs, summing to 90 s.", "r²SCAN single point, 2 runs (18 atoms, 32 k-points, spin-polarised): 13 to 16 s each on 4 vCPUs (Intel Xeon).", "UppASD, classical Heisenberg Monte Carlo temperature scan with the model's ground state (4 spins and 24 couplings per cell, supercells of some thousands of spins): 28 s on 16 vCPUs (Intel Xeon).", "Together these used 33 vCPU-minutes."]}}